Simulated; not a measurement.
{"formula": "Ag2ScGaSe4", "space_group": "I-4", "property": "dielectric response", "method": {"name": "r²SCAN perturbation theory for the field, and r²SCAN+rVV10 finite displacements for the vibrations, at 0 K", "program": "dft", "known_error": "In our tests against measurements, in r²SCAN, electronic permittivities over 5, in transition metals' compounds, were typically 16% too high (12 crystals), and static ones under 20 in those compounds were 13% off (10, mostly measured at room temperature)."}, "notes": ["The indices and the reflectance, at normal incidence, hold well below the gap and above the vibrations, and the polarisability is by Clausius and Mossotti's relation. A single permittivity is a mean over directions, and the single index and the reflectance follow from the mean electronic permittivity. The principal indices are listed lowest first, and the birefringence is their spread.", "Tensors have x along a and y in the plane of a and b, and a Born tensor is that of the atom at its site's listed position, with a row for each direction of the field. An element's sites are numbered in the structure's order.", "The listed frequencies are harmonic, at Γ and transverse, with each degenerate set given once. Stability away from Γ wasn't calculated.", "The static permittivity is for a cell that keeps its shape, so it leaves out any part from a piezoelectric strain.", "The remaining notes are on the crystal's structure and ground state.", "r²SCAN+rVV10 puts Cu's and Ag's filled d levels too high, so such a compound's gap is typically 0.6 to 1.1 eV too narrow, and can close."], "caution": "Some of these results are doubtful; see the notes after them.", "structure": {"cell": {"a": 5.967, "c": 11.615}, "sites": [["Ag", "2a", 0, 0, 0], ["Ag", "2c", 0, 0.5, 0.25], ["Sc", "2b", 0, 0, 0.5], ["Ga", "2d", 0, 0.5, 0.75], ["Se", "8g", 0.2278, 0.263, 0.63]], "relaxed_in": "r²SCAN+rVV10", "starting_structure": "a calculated one from the Alexandria database"}, "values": {"static_permittivity": 9.83, "electronic_permittivity": 6.95, "ionic_permittivity": 2.89, "refractive_index": 2.64, "principal_refractive_indices": [2.628, 2.639, 2.639], "birefringence": 0.011, "reflectance_below_the_gap": 0.202, "electronic_polarisability_Å3_per_formula_unit": 32.8, "static_permittivity_tensor": [[9.66, 0, 0], [0, 9.66, 0], [0, 0, 10.2]], "electronic_permittivity_tensor": [[6.97, 0, 0], [0, 6.97, 0], [0, 0, 6.91]], "born_charges_e": [{"site": "Ag1", "mean": 1.04, "tensor": [[1.05, -0.11, 0], [0.11, 1.05, 0], [0, 0, 1.03]]}, {"site": "Ag2", "mean": 1.09, "tensor": [[1.18, 0.09, 0], [-0.09, 1.18, 0], [0, 0, 0.91]]}, {"site": "Sc", "mean": 2.89, "tensor": [[2.76, -0.39, 0], [0.39, 2.76, 0], [0, 0, 3.15]]}, {"site": "Ga", "mean": 2.83, "tensor": [[2.69, 0.04, 0], [-0.04, 2.69, 0], [0, 0, 3.12]]}, {"site": "Se", "mean": -1.96, "tensor": [[-1.67, 0.01, -0.15], [-0.18, -2.17, -0.91], [-0.31, -0.83, -2.05]]}], "infrared_active_frequencies_cm-1": [19, 43, 57, 72, 126, 140, 154, 155, 236, 241, 274, 283], "permittivity_that_each_adds": [0.18, 0.07, 0.05, 0.14, 0.18, 0.24, 0.14, 0.22, 0.45, 0.27, 0.62, 0.33], "other_optical_frequencies_cm-1": [151, 169, 208], "highest_polar_longitudinal_frequency_cm-1": 308}, "ground_state": {"method": "r²SCAN+rVV10", "program": "dft", "energy_above_hull_meV_per_atom": 101, "magnetic_order": "none"}, "notes_on_the_results": {"notes": ["Of the 2.89 that the ions add to the mean permittivity, 0.62 comes from the vibration at 274 cm⁻¹ (kinetic energy 70% Sc and 30% Se), 0.45 from that at 236 cm⁻¹ (56% Ga and 43% Se) and 0.33 from that at 283 cm⁻¹ (72% Sc and 27% Se). The lowest vibration that adds 0.1 or more is at 19 cm⁻¹ (63% Ag and 32% Se), and adds 0.18. The polar vibrations' mean frequency, weighted by what each adds and taken over inverse squares, is 68 cm⁻¹.", "The lowest optical vibration's kinetic energy is 63% Ag and 32% Se, and the highest one's 72% Sc and 27% Se.", "The lowest frequency is too near zero to tell whether the crystal would distort, since for such a vibration a real one under 20 cm⁻¹ can't be told from an imaginary one."]}, "run_times": {"this_property": ["r²SCAN+rVV10 finite-difference Γ-point phonons with their ground state (8 atoms, 75 k-points): 50 s on 16 vCPUs (Intel Xeon).", "r²SCAN DFPT permittivity and Born charges with their ground state (8 atoms, 75 k-points, further k-points of its own for the field's response): 51 s on 16 vCPUs (Intel Xeon).", "Together these used 27 vCPU-minutes."]}}